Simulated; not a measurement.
{"subject": "A step of wet etching: the Si–H bond of Si(SiH₃)(OH)₂–H, attacked in water by peracetic acid with HF, as an oxidant, with 3 further water molecules", "context": "The cluster is a free molecule that stands for one site of silicon, with no lattice to hold it. The etchant is met in mixtures of HF, H₂O₂ and acetic acid. Clusters and etchants are crossed systematically, so this needn't be a workable etch, and one step's rate isn't a film's etch rate.", "cluster_smiles": "O[Si:1](O)([SiH3])[H:2]", "etchant_smiles": "[OH:3][O:4]C(C)=O.F", "numbered_atoms": "1 is the centre, 2 leaves it, and 3 or an atom like it attacks, and parts from 4. Protons on N, O, S and halogens are free to move, so the names are of the starting forms.", "total_charge": 0, "method": {"search": "A learned potential (OrbMol-v2), with a correction for the solvent that we fitted to DFT, searched at random for the complexes, intermediates and saddles, with protons passing directly or by way of the other molecules. It kept only paths on which the named etchant breaks the named bond, though a water may bind the centre too, and which leave the cluster's other bonds whole. So an attack by another of the molecules, on another bond or on a capping group may be faster. Most of that search ran on a quicker network that we taught to copy the potential, which then refined the lowest. All structures are closed shells, so no path by way of radicals, or of the solid's own electrons and holes, was searched.", "structures_and_vibrations": "B3LYP-D4 in PySCF, in a C-PCM continuum of water with SMD's radii (but at least 2 Å for metals), then converged the lowest candidates, followed each saddle downhill to both its ends by relaxations in short steps, and gave the vibrations, by differences of its forces. Its basis is def2-SVP on H to F, and def2-TZVP on heavier atoms without the main groups' f functions, with diffuse functions on N, chalcogens and halogens. Every structure, vibration and energy here is from DFT or beyond. ", "energies": "Final energies are single points by PySCF, in the def2-TZVPD basis with density fitting, in SMD's continuum of water at 25 °C, with SMD18's radii for Br and I and at least 2 Å for each metal. Elements past Kr have def2's scalar-relativistic core potentials, and there is no other relativity, no spin–orbit coupling and no counterpoise correction. The second continuum is C-PCM, with 1.2 times the van der Waals radii (1.32 Å for H, and at least 2.4 Å for metals) and no surface tensions. The values in a vacuum are on the same structures. There most ions with two or more negative charges don't bind their last electrons, which only the basis holds in. CCSD(T) is a composite estimate of its basis limit in a vacuum, with ωB97M-V's solvation energy added: Hartree–Fock in quadruple zeta, MP2's correlation extrapolated from triple and quadruple zeta (both by PySCF), and Psi4's DLPNO-CCSD(T) less its local MP2 in triple zeta, with its normal cut-offs, but for a tight one on pairs and looser ones on triples. The bases are jun-cc-pV(n+d)Z for H, B to F and Al to Cl, cc-pwCVnZ for the d block, and aug-cc-pwCVnZ less its highest diffuse shell for the heavier p block, with core potentials from Cu on. The d block's outer cores and the heavier p block's d shells are correlated, and other cores are frozen. On 14 small reactions of ours, the local approximation was 0.014 eV (0.6% of their mean size) from canonical CCSD(T) on average, and at most 0.04 eV (3%), and bound every complex a little too weakly.", "charges_and_bond_orders": "Charges, Wiberg's bond orders (both in intrinsic atomic orbitals) and frontier levels are ωB97M-V's in SMD. Atoms are numbered by their lines in that point's own structure, and angles are in degrees.", "free_energies": "A free energy adds to each method's energy the zero-point and thermal terms of a rigid rotor and harmonic oscillator, with Grimme's free-rotor entropy for soft modes, at 1 mol/L. Each state is the lowest arrangement that was found for it, with no symmetry number or entropy of conformers, so values are for one bond. Changes of conformer and of hydrogen bonds, the moves of protons away from an intermediate's centre or within the reactants' and products' complexes, and a metal's uptake of water are all taken to be fast.", "barriers_and_rates": "The barrier is the largest rise in free energy along the path, from the separate reactants, their complex, or any intermediate that is reached before that rise's top. B3LYP-D4, with estimated thermal terms, judges which minima off the path are so reached. But where such a minimum seemed deep enough to raise the barrier, and its way in lay within about 30 kJ/mol of that top, ωB97M-V at 25 °C settles it for all methods. Every method's barrier is along the path that is lowest by ωB97M-V, which needn't be its own lowest. Rates are Eyring's, with no tunnelling or recrossing. The continuum is that of pure water at 25 °C at every temperature, which is a rough stand-in for a hot or concentrated bath, and its own entropy is counted in the energy. Bringing molecules together costs a gas's entropy here, so a barrier from the separate reactants probably grows too fast with temperature, by roughly 15 kJ/mol in 100 K, and these rates give no reliable activation energy."}, "known_errors": "These calculations missed their check against measurements, in every method. On 31 measured rates of molecules in water, ωB97M-V's barriers are 13 kJ/mol (17%) off on average, which is over a hundredfold in rate. It orders 49 of 53 clearly different pairs of molecules' rates rightly, but its differences are about as far off as the measured ones are large. Against 19 etch rates of Si, Ge and their compounds, each taken as one site's barrier, it's 27 kJ/mol (30%) off, and orders only 16 of 21 clear pairs rightly, so it doesn't predict selectivities. Its 22 activation energies are 30 kJ/mol (51%) too low on average. No molecule tested an oxidation, fluoride's attack on Si, or any bond of Si or Ge but Si–O, and nothing tested HfO₂, ZrO₂, a low-k film or any III–V compound but AlN. For Si–Si and Si–H bonds, ωB97M-V's barriers are 4 kJ/mol (5%) off on average against five etch rates of silicon, in baths with no oxidant. In our oxidations by peroxides, ωB97M-V is on average 14 kJ/mol (about 12% of the barrier) above CCSD(T) at 100 highest saddles whose O–O is over 1.7 Å, by up to 49, but on average level with it at 292 shorter ones. So a barrier with a long O–O is probably too high, and its choice between two mechanisms with unlike O–O lengths is unreliable. The products' complex is the lowest oxidised form that was found, which may lie further steps beyond the last saddle. In our own tests, three new searches in place of the one, with an earlier and less thorough way of following them up, moved 102 barriers by 4 kJ/mol (6%) on average, 13 of them by over 10, and by at most 26. Converging and vibrating the structures again in a triple-zeta basis on every atom moved 21 smaller cases' barriers by 1.2 kJ/mol (1.4%) on average, and by at most 4. The forces leave out the grid's response. Adding it, on a finer grid, moved 34 structures' free energies by 0.3 kJ/mol on average (0.4% of a typical barrier), and by at most 3.", "separate_reactants": {"about": "The zero of every level is the cluster alone at 1 mol/L, and the etchant together with its waters at 1 mol/L, each in the continuum. That leaves out the coming together of C₂H₄O₃ and HF from a dilute bath, whose free energy is +7 kJ/mol by ωB97M-V at 1 mol/L, from three waters round each.", "cluster": {"centre": "Si2", "centre's_charge": 1.24, "centre's_neighbours": [{"atoms": "Si2–H6", "group": "H, which leaves", "length_ang": 1.486, "bond_order": 0.87, "charge": -0.21}, {"atoms": "Si2–O1", "group": "OH", "length_ang": 1.658, "bond_order": 0.75, "charge": -0.92, "hydrogen_bonds_accepted": 0, "angle_from_the_leaving_atom": 109}, {"atoms": "Si2–O3", "group": "OH", "length_ang": 1.658, "bond_order": 0.75, "charge": -0.92, "hydrogen_bonds_accepted": 0, "angle_from_the_leaving_atom": 109}, {"atoms": "Si2–Si4", "group": "SiH₃", "length_ang": 2.342, "bond_order": 0.96, "charge": 0.35, "angle_from_the_leaving_atom": 115}], "highest_filled_eV": -10.141, "lowest_empty_eV": 0.832}, "etchant_with_its_waters": {"molecules": "C₂H₄O₃ + HF + 3 H₂O", "highest_filled_eV": -11.069}}, "mechanism": "oxidation in several steps", "lowest_path_found": [{"point": "the reactants' complex", "molecules": "C₂H₄O₃ + Si₂H₆O₂ + HF + 3 H₂O", "free_energy_at_25_C_kJ_per_mol": {"ωB97M-V": 13.5, "PBE0-D3(BJ)": 7.7, "r²SCAN-D4": 6.2, "LC-ωPBE-D3(BJ)": 13.8, "ωB97M-V in C-PCM": 13.8}, "energy_without_thermal_terms_by_ωB97M-V_kJ_per_mol": -47.0, "centre": "Si2", "centre's_charge": 1.22, "centre's_neighbours": [{"atoms": "Si2–H5", "group": "H, which leaves", "length_ang": 1.479, "bond_order": 0.9, "charge": -0.18}, {"atoms": "Si2–O1", "group": "OH", "length_ang": 1.664, "bond_order": 0.73, "charge": -0.88, "hydrogen_bonds_accepted": 1, "angle_from_the_leaving_atom": 105}, {"atoms": "Si2–O3", "group": "OH", "length_ang": 1.649, "bond_order": 0.78, "charge": -0.92, "hydrogen_bonds_accepted": 0, "angle_from_the_leaving_atom": 105}, {"atoms": "Si2–Si4", "group": "SiH₃", "length_ang": 2.354, "bond_order": 0.93, "charge": 0.31, "angle_from_the_leaving_atom": 115}]}, {"point": "saddle 1", "what": "Between the two ends of its descents, Si2–O6 forms, H20 moves from O13 to O1, H27 moves from O6 to F11 and H30 moves from O14 to O13.", "unstable_mode_per_cm": "443i", "that_mode_mostly_changes": ["O1–H20", "O13–H20"], "free_energy_at_25_C_kJ_per_mol": {"ωB97M-V": 61.2, "PBE0-D3(BJ)": 56.1, "r²SCAN-D4": 47.6, "LC-ωPBE-D3(BJ)": 61.8, "ωB97M-V in C-PCM": 62.4}, "energy_without_thermal_terms_by_ωB97M-V_kJ_per_mol": 1.1, "centre": "Si2", "centre's_charge": 1.19, "centre's_neighbours": [{"atoms": "Si2–H5", "group": "H, which leaves", "length_ang": 1.479, "bond_order": 0.87, "charge": -0.2}, {"atoms": "Si2–O1", "group": "OH", "length_ang": 1.813, "bond_order": 0.5, "charge": -0.81, "hydrogen_bonds_accepted": 1, "angle_from_the_leaving_atom": 94}, {"atoms": "Si2–O3", "group": "OH", "length_ang": 1.684, "bond_order": 0.7, "charge": -0.89, "hydrogen_bonds_accepted": 1, "angle_from_the_leaving_atom": 115}, {"atoms": "Si2–Si4", "group": "SiH₃", "length_ang": 2.363, "bond_order": 0.9, "charge": 0.31, "angle_from_the_leaving_atom": 121}, {"atoms": "Si2–O6", "group": "O(O)", "length_ang": 1.956, "bond_order": 0.4, "charge": -0.48, "hydrogen_bonds_accepted": 1, "angle_from_the_leaving_atom": 89}], "other_changing_bonds": [{"atoms": "O1–H20", "length_ang": 1.289, "bond_order": 0.35}, {"atoms": "O6–H27", "length_ang": 1.466, "bond_order": 0.23}, {"atoms": "F11–H27", "length_ang": 1.0, "bond_order": 0.58}, {"atoms": "O13–H20", "length_ang": 1.148, "bond_order": 0.48}, {"atoms": "O13–H30", "length_ang": 1.035, "bond_order": 0.64}, {"atoms": "O14–H30", "length_ang": 1.53, "bond_order": 0.2}]}, {"point": "intermediate 1", "what": "an adduct", "molecules": "Si₂C₂H₁₀O₅ + HF + 3 H₂O", "free_energy_at_25_C_kJ_per_mol": {"ωB97M-V": 44.1}, "energy_without_thermal_terms_by_ωB97M-V_kJ_per_mol": -12.5, "centre": "Si2", "centre's_charge": 1.18, "centre's_neighbours": [{"atoms": "Si2–H5", "group": "H, which leaves", "length_ang": 1.478, "bond_order": 0.86, "charge": -0.18}, {"atoms": "Si2–O1", "group": "OH₂", "length_ang": 2.065, "bond_order": 0.31, "charge": -0.72, "hydrogen_bonds_accepted": 0, "angle_from_the_leaving_atom": 83}, {"atoms": "Si2–O3", "group": "OH", "length_ang": 1.679, "bond_order": 0.69, "charge": -0.85, "hydrogen_bonds_accepted": 1, "angle_from_the_leaving_atom": 118}, {"atoms": "Si2–Si4", "group": "SiH₃", "length_ang": 2.347, "bond_order": 0.94, "charge": 0.33, "angle_from_the_leaving_atom": 124}, {"atoms": "Si2–O6", "group": "O(O)", "length_ang": 1.793, "bond_order": 0.53, "charge": -0.51, "hydrogen_bonds_accepted": 1, "angle_from_the_leaving_atom": 87}], "imaginary_modes_counted_as_real_per_cm": ["11i"]}, {"point": "saddle 2", "what": "Between the two ends of its descents, H5–O6 forms, Si2–H5 breaks, O6–O7 breaks, H20 moves from O13 to O10, H24 moves from F11 to O13, H29 moves from O1 to O14 and H30 moves from O14 to F11.", "unstable_mode_per_cm": "583i", "that_mode_mostly_changes": ["H5–O6", "O6–O7"], "free_energy_at_25_C_kJ_per_mol": {"ωB97M-V": 102.6, "PBE0-D3(BJ)": 81.3, "r²SCAN-D4": 49.0, "LC-ωPBE-D3(BJ)": 116.4, "ωB97M-V in C-PCM": 108.9}, "energy_without_thermal_terms_by_ωB97M-V_kJ_per_mol": 40.9, "centre": "Si2", "centre's_charge": 1.3, "centre's_neighbours": [{"atoms": "Si2–H5", "group": "H, which leaves", "length_ang": 1.583, "bond_order": 0.57, "charge": -0.18}, {"atoms": "Si2–O1", "group": "OH₂", "length_ang": 1.818, "bond_order": 0.46, "charge": -0.72, "hydrogen_bonds_accepted": 0, "angle_from_the_leaving_atom": 163}, {"atoms": "Si2–O3", "group": "OH", "length_ang": 1.668, "bond_order": 0.72, "charge": -0.91, "hydrogen_bonds_accepted": 0, "angle_from_the_leaving_atom": 98}, {"atoms": "Si2–Si4", "group": "SiH₃", "length_ang": 2.354, "bond_order": 0.9, "charge": 0.29, "angle_from_the_leaving_atom": 94}, {"atoms": "Si2–O6", "group": "O(O)", "length_ang": 1.701, "bond_order": 0.67, "charge": -0.54, "hydrogen_bonds_accepted": 0, "angle_from_the_leaving_atom": 66}], "other_changing_bonds": [{"atoms": "O1–H29", "length_ang": 1.028, "bond_order": 0.64}, {"atoms": "H5–O6", "length_ang": 1.785, "bond_order": 0.18}, {"atoms": "O6–O7", "length_ang": 1.668, "bond_order": 0.69}, {"atoms": "F11–H24", "length_ang": 1.055, "bond_order": 0.5}, {"atoms": "O13–H24", "length_ang": 1.328, "bond_order": 0.32}, {"atoms": "O14–H29", "length_ang": 1.53, "bond_order": 0.19}]}, {"point": "the products' complex", "molecules": "Si₂H₅O₂F + C₂H₄O₂ + 4 H₂O", "free_energy_at_25_C_kJ_per_mol": {"ωB97M-V": -463.5, "PBE0-D3(BJ)": -459.3, "r²SCAN-D4": -458.7, "LC-ωPBE-D3(BJ)": -464.5, "ωB97M-V in C-PCM": -461.3}, "energy_without_thermal_terms_by_ωB97M-V_kJ_per_mol": -529.4, "centre": "Si2", "centre's_charge": 1.58, "centre's_neighbours": [{"atoms": "Si2–H5", "group": "H(O), which leaves", "length_ang": 2.338, "bond_order": 0, "charge": 0.39}, {"atoms": "Si2–O1", "group": "OH", "length_ang": 1.627, "bond_order": 0.79, "charge": -0.91, "hydrogen_bonds_accepted": 1}, {"atoms": "Si2–O3", "group": "OH", "length_ang": 1.635, "bond_order": 0.77, "charge": -0.92, "hydrogen_bonds_accepted": 0}, {"atoms": "Si2–Si4", "group": "SiH₃", "length_ang": 2.339, "bond_order": 0.92, "charge": 0.31}, {"atoms": "Si2–F11", "group": "F", "length_ang": 1.629, "bond_order": 0.6, "charge": -0.59, "hydrogen_bonds_accepted": 0}]}], "barrier": {"at_25_C_kJ_per_mol": {"ωB97M-V": 102.6, "PBE0-D3(BJ)": 81.3, "r²SCAN-D4": 49.0, "LC-ωPBE-D3(BJ)": 116.4, "ωB97M-V in C-PCM": 108.9}, "range_over_the_methods_kJ_per_mol": 67.4, "that_range_as_percent_of_ωB97M-V's_barrier": 66, "by_ωB97M-V_it_runs": "from the separate reactants to saddle 2", "its_parts_by_ωB97M-V_kJ_per_mol": {"energy_in_a_vacuum": 53.0, "the_continuum": -12.1, "zero_point_energy": 5.1, "thermal_enthalpy": -2.6, "minus_T_times_entropy": 59.2}, "the_same_rise_by_the_structures'_B3LYP-D4_kJ_per_mol": 77.7}, "rates": [{"celsius": 25, "barrier_by_ωB97M-V_kJ_per_mol": 102.6, "log10_of_the_rate_per_second_with_1_mol_per_L_of_etchant_with_its_parts_together": {"ωB97M-V": -5.2, "PBE0-D3(BJ)": -1.4, "r²SCAN-D4": 4.2, "LC-ωPBE-D3(BJ)": -7.6, "ωB97M-V in C-PCM": -6.3}}, {"celsius": 80, "barrier_by_ωB97M-V_kJ_per_mol": 113.7, "log10_of_the_rate_per_second_with_1_mol_per_L_of_etchant_with_its_parts_together": {"ωB97M-V": -4.0, "PBE0-D3(BJ)": -0.8, "r²SCAN-D4": 4.0, "LC-ωPBE-D3(BJ)": -6.0, "ωB97M-V in C-PCM": -4.9}}], "another_path": {"mechanism": "oxidation in one step", "points": ["the reactants' complex", {"point": "saddle 3", "what": "Between the two ends of its descents, Si2–O6 forms, H5–O6 forms, Si2–H5 breaks, O6–O7 breaks and H28 moves from O6 to F11.", "unstable_mode_per_cm": "820i", "that_mode_mostly_changes": ["H5–O6", "Si2–H5"], "free_energy_at_25_C_kJ_per_mol": {"ωB97M-V": 129.3, "PBE0-D3(BJ)": 93.6, "r²SCAN-D4": 54.5, "LC-ωPBE-D3(BJ)": 146.8, "ωB97M-V in C-PCM": 140.5}, "energy_without_thermal_terms_by_ωB97M-V_kJ_per_mol": 72.6, "centre": "Si2", "centre's_charge": 1.26, "centre's_neighbours": [{"atoms": "Si2–H5", "group": "H, which leaves", "length_ang": 1.588, "bond_order": 0.59, "charge": -0.09}, {"atoms": "Si2–O1", "group": "OH", "length_ang": 1.634, "bond_order": 0.8, "charge": -0.92, "hydrogen_bonds_accepted": 0, "angle_from_the_leaving_atom": 106}, {"atoms": "Si2–O3", "group": "OH", "length_ang": 1.638, "bond_order": 0.8, "charge": -0.93, "hydrogen_bonds_accepted": 0, "angle_from_the_leaving_atom": 105}, {"atoms": "Si2–Si4", "group": "SiH₃", "length_ang": 2.347, "bond_order": 0.94, "charge": 0.38, "angle_from_the_leaving_atom": 110}, {"atoms": "Si2–O6", "group": "OH(O)", "length_ang": 2.869, "bond_order": 0.09, "charge": -0.43, "hydrogen_bonds_accepted": 0, "angle_from_the_leaving_atom": 18}], "other_changing_bonds": [{"atoms": "H5–O6", "length_ang": 1.448, "bond_order": 0.27}, {"atoms": "O6–O7", "length_ang": 1.751, "bond_order": 0.61}]}, "the products' complex"], "barrier_at_25_C_kJ_per_mol": {"ωB97M-V": 129.3, "PBE0-D3(BJ)": 93.6, "r²SCAN-D4": 54.5, "LC-ωPBE-D3(BJ)": 146.8, "ωB97M-V in C-PCM": 140.5}}, "net_reaction": {"about": "That bond's reaction with the neutral reagent, between separate molecules in the continuum with no explicit water, each at 1 mol/L but for water, which is pure. The path's own products may differ from these, as by taking up water. Against eight measured equilibria, ωB97M-V's net reactions are 28 kJ/mol (109%) too favourable for the four in which HF replaces a borate's OH, and 6 (47%) off on average for the rest.", "smiles": "CC(=O)OO + O[SiH](O)[SiH3] >> CC(=O)O + O[Si](O)(O)[SiH3]", "free_energy_at_25_C_kJ_per_mol": {"ωB97M-V": -452.0, "PBE0-D3(BJ)": -443.6, "r²SCAN-D4": -441.3, "LC-ωPBE-D3(BJ)": -453.2, "CCSD(T)": -460.6, "ωB97M-V in C-PCM": -447.5}, "energy_without_thermal_terms_by_ωB97M-V_kJ_per_mol": -461.5}, "other_saddles_or_held_points": {"about": "These are the structures' own B3LYP-D4 energies, with no thermal terms, above the reactants' complex. None is on the paths above.", "list": [{"between": ["the reactants' complex", "an adduct"], "is_a_saddle": true, "energy_kJ_per_mol": 45.5, "changing_bonds_ang": ["Si–O 2.24", "O–H 1.25", "F–H 1.11"]}, {"between": ["the products' complex", "an adduct"], "is_a_saddle": true, "energy_kJ_per_mol": 77.6, "changing_bonds_ang": ["Si–H 1.58", "H–O 1.82", "O–O 1.63"]}]}, "starts_in_the_search": 7463, "series": ["Si–H, with OH or SiH₃ on the centre, in which what changes is the number of SiH₃ groups on the centre", "Si(SiH₃)–H, with H or OH on the centre, in which what changes is the number of OH groups on the centre", "Si(SiH₃)(OH)₂–H with each etchant"], "structures_ang": {"the separate cluster": ["O -0.580 -1.739 -0.447", "Si -0.658 -0.163 0.062", "O -0.784 -0.036 1.710", "Si 1.394 0.815 -0.506", "H -1.400 -2.255 -0.507", "H -1.851 0.473 -0.554", "H -1.647 -0.178 2.130", "H 1.439 2.221 -0.027", "H 2.509 0.057 0.121", "H 1.578 0.806 -1.981"], "the reactants' complex": ["O -0.273 0.978 1.475", "Si -1.381 -0.186 1.907", "O -1.023 -1.662 1.264", "Si -3.520 0.530 1.233", "H -1.220 -0.356 3.367", "O 2.340 0.565 1.432", "O 2.305 -0.844 1.190", "C 2.190 -1.164 -0.115", "C 2.138 -2.646 -0.300", "O 2.123 -0.334 -1.003", "F -1.667 -1.915 -1.336", "O -0.383 -0.155 -2.312", "O 2.085 2.473 -1.209", "O -0.567 2.148 -0.896", "H -0.429 1.465 0.616", "H -1.114 -1.141 -1.773", "H -4.552 -0.476 1.601", "H -3.552 0.719 -0.242", "H -3.870 1.823 1.880", "H -1.250 -1.825 0.320", "H 1.166 -2.893 -0.755", "H 2.254 -3.185 0.647", "H 2.930 -2.936 -1.006", "H 0.550 -0.324 -2.066", "H -0.593 0.703 -1.859", "H 2.508 2.968 -0.491", "H 2.228 1.528 -0.984", "H 1.357 0.778 1.507", "H 0.366 2.454 -1.050", "H -1.148 2.911 -1.041"], "saddle 1": ["O 1.566 1.868 1.181", "Si 0.555 0.367 1.068", "O 1.197 -0.050 -0.432", "Si -1.406 1.660 1.324", "H 1.192 -0.286 2.232", "O -0.714 -1.120 0.986", "O -0.258 -2.426 1.406", "C 0.336 -3.156 0.442", "C 0.652 -4.534 0.935", "O 0.560 -2.733 -0.677", "F -2.274 -1.249 -0.918", "O -2.112 1.147 -2.422", "O 1.381 3.506 -0.610", "O 0.564 1.818 -2.337", "H 2.503 1.719 1.389", "H 0.925 -0.943 -0.729", "H -1.263 3.000 0.695", "H -1.589 1.873 2.788", "H -2.652 1.042 0.808", "H 1.510 2.762 0.255", "H -0.055 -5.232 0.457", "H 1.669 -4.800 0.614", "H 0.557 -4.614 2.025", "H 0.855 1.060 -1.773", "H -2.734 1.764 -2.007", "H -2.194 0.324 -1.901", "H -1.637 -1.236 -0.147", "H 2.257 3.840 -0.871", "H -0.415 1.695 -2.392", "H 1.023 2.931 -1.391"], "intermediate 1": ["O -0.360 1.507 2.635", "Si -0.342 0.009 1.214", "O 1.155 0.574 0.705", "Si -2.232 1.091 0.341", "H -0.379 -0.866 2.404", "O -0.383 -1.492 0.235", "O -0.308 -1.196 -1.173", "C -1.222 -1.884 -1.898", "C -1.115 -1.512 -3.347", "O -2.010 -2.666 -1.414", "F 1.883 2.813 0.128", "O 2.939 -1.030 -0.377", "O 0.192 3.980 1.935", "O 1.648 -3.381 0.196", "H -0.167 2.466 2.384", "H 1.792 -0.066 0.256", "H -3.356 0.932 1.303", "H -2.665 0.536 -0.966", "H -1.976 2.546 0.172", "H 0.812 3.783 1.202", "H -1.986 -0.884 -3.596", "H -1.166 -2.428 -3.953", "H -0.195 -0.957 -3.565", "H 1.869 -3.757 1.062", "H 2.590 -1.941 -0.211", "H 2.976 -0.945 -1.343", "H -0.574 4.402 1.514", "H 0.164 1.319 3.432", "H 1.569 1.883 0.375", "H 0.844 -2.836 0.349"], "saddle 2": ["O 0.232 1.222 0.613", "Si 1.973 0.720 0.454", "O 2.408 2.316 0.240", "Si 2.139 -0.190 2.618", "H 3.318 0.054 -0.049", "O 1.791 -0.280 -0.910", "O 0.258 -0.428 -1.551", "C -0.258 -1.629 -1.429", "C 0.518 -2.721 -0.759", "O -1.401 -1.792 -1.877", "F -3.781 0.160 0.455", "O -1.004 2.473 -1.347", "O -2.897 0.484 -1.735", "O -1.420 -0.449 1.622", "H -0.212 1.725 -0.140", "H 3.325 2.458 -0.036", "H 1.210 0.400 3.622", "H 1.886 -1.657 2.565", "H 3.532 0.006 3.107", "H -2.352 -0.327 -1.907", "H 1.506 -2.835 -1.225", "H 0.683 -2.454 0.296", "H -0.047 -3.658 -0.819", "H -3.410 0.314 -0.521", "H -0.433 2.616 -2.121", "H -1.343 3.352 -1.112", "H -2.247 1.223 -1.667", "H -1.213 -1.365 1.380", "H -0.441 0.539 0.984", "H -2.316 -0.276 1.249"], "the products' complex": ["O 0.856 -0.579 1.120", "Si 0.361 0.548 2.184", "O -1.268 0.664 2.281", "Si 1.506 2.551 1.800", "H 0.426 -1.492 1.042", "O -0.216 -2.947 0.912", "O -0.851 1.479 -0.934", "C -1.493 0.339 -1.011", "C -1.107 -0.630 -2.088", "O -2.373 0.100 -0.174", "F 0.769 0.068 3.686", "O 1.265 1.660 -2.379", "O 2.620 -0.184 -0.956", "O -2.868 -2.508 0.525", "H 1.658 2.538 -2.260", "H -1.789 0.567 1.450", "H 1.169 3.517 2.878", "H 1.139 3.141 0.491", "H 2.970 2.298 1.825", "H 0.146 -3.410 0.140", "H -0.093 -1.003 -1.872", "H -1.808 -1.472 -2.114", "H -1.073 -0.124 -3.064", "H 1.858 1.032 -1.883", "H -0.050 1.557 -1.567", "H 3.471 0.080 -0.576", "H -3.266 -3.009 -0.203", "H 2.029 -0.340 -0.182", "H -2.798 -1.582 0.194", "H -1.189 -2.858 0.732"], "saddle 3": ["O 1.966 -0.609 2.134", "Si 0.722 -1.662 2.249", "O 0.783 -2.935 1.219", "Si 0.512 -2.384 4.473", "H -0.568 -0.849 1.806", "O -1.128 -0.126 0.683", "O -1.944 0.747 -0.596", "C -1.421 1.923 -0.794", "C -2.224 2.761 -1.765", "O -0.399 2.355 -0.251", "F -0.398 -2.058 -0.900", "O 1.219 -0.662 -2.033", "O 1.882 0.927 -0.073", "O -0.077 0.833 -3.726", "H 2.016 -0.019 1.333", "H 0.511 -1.300 -1.571", "H -0.678 -3.264 4.590", "H 0.353 -1.204 5.359", "H 1.731 -3.139 4.861", "H 0.384 -2.758 0.321", "H -2.813 3.482 -1.175", "H -2.908 2.153 -2.369", "H -1.533 3.320 -2.410", "H 1.557 -0.045 -1.303", "H 0.718 -0.078 -2.697", "H 2.609 1.550 -0.230", "H 1.051 1.471 -0.040", "H -0.933 -0.884 0.047", "H -1.032 0.683 -3.634", "H 0.043 1.773 -3.510"]}, "run_times": ["search by a learned potential (OrbMol-v2) plus a model of solvation (30 atoms): 1,058 s on 32 vCPUs (AMD EPYC).", "convergence of saddles, with the descents to their ends, by B3LYP-D4 in C-PCM water, in PySCF, 5 runs (30 atoms): 572 to 1,222 s each on 8 vCPUs (AMD EPYC, Intel Xeon).", "relaxation of the lowest candidates by B3LYP-D4 in C-PCM water, in PySCF, 3 runs (30 atoms): 494 to 665 s each on 8 vCPUs (AMD EPYC).", "vibrations by B3LYP-D4 in C-PCM water, in PySCF, 6 runs (30 atoms): 703 to 1,117 s each on 32 vCPUs (AMD EPYC, Intel Xeon).", "def2-TZVPD single points in PySCF, in four functionals in SMD water, and in ωB97M-V also in C-PCM and a vacuum, 7 runs (30 atoms): 738 to 1,190 s each on 8 vCPUs (AMD EPYC, Intel Xeon).", "search by a learned potential (OrbMol-v2) plus a model of solvation, 3 runs (8 to 10 atoms): 22 to 279 s each on 4 vCPUs (AMD EPYC).", "relaxation of the lowest candidates by B3LYP-D4 in C-PCM water, in PySCF, 5 runs (8 to 20 atoms): 30 to 468 s each on 4 vCPUs (AMD EPYC).", "vibrations by B3LYP-D4 in C-PCM water, in PySCF, 4 runs (8 to 11 atoms): 50 to 167 s each on 4 vCPUs (AMD EPYC).", "search by a learned potential (OrbMol-v2) plus a model of solvation, 2 runs (11 to 20 atoms): 36 to 1,059 s each on 16 vCPUs (AMD EPYC).", "vibrations by B3LYP-D4 in C-PCM water, in PySCF (20 atoms): 291 s on 16 vCPUs (AMD EPYC).", "def2-TZVPD single points in PySCF, in four functionals in SMD water, and in ωB97M-V also in C-PCM and a vacuum, 5 runs (8 to 20 atoms): 44 to 372 s each on 4 vCPUs (AMD EPYC, Intel Xeon)."]}